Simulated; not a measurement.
{"formula": "Mn5(SO3)2(SO4)(OH)4·2H2O", "space_group": "P2_1/m", "property": "magnetic ground state among collinear orders", "method": {"name": "r²SCAN+U (U = 1.7 eV on Mn)", "program": "dft", "known_error": "On oxides and halides with a U in our tests, it told rightly whether a magnet has a net moment or is an antiferromagnet in 158 of 184, missed measured ordered moments by 0.3 μB on average, and gave an order to 10 of 11 that really have none. Its competing phases and elements may have used any of our builds. Put on one zero, their energies agreed within 0.13 meV per atom in nine of ten, but about one magnetic run in fifty ended in another state."}, "notes": ["The moments are spins alone, and a site's is that within a sphere whose radius is about 0.4 of its atom's shortest bond.", "A label such as Mn1 counts that element's sites, in the structure's order.", "In our tests on oxides of divalent Mn or Ni, the gap in r²SCAN with a U was mostly too narrow, by up to 1.8 eV."], "caution": "Some of these results are doubtful; see the notes after them.", "values": {"magnetic_order": "ferrimagnetic", "kind_of_order_is_decided_in_this_method": false, "net_moment_μB_per_formula_unit": 5.0, "magnetisation_T": 0.17, "site_moments_μB": {"Mn1": 4.17, "Mn2": 4.23, "Mn3": -4.24, "O1": 0.04, "O10": -0.03}, "list_of_orders": [{"order": "the ground state's order (spins opposed in none of the Mn1–Mn2 pairs at 3.21 Å, none of the Mn2–Mn2 pairs at 3.42 Å, none of the Mn3–Mn3 pairs at 3.44 Å and all of the Mn2–Mn3 pairs at 3.61 Å)", "energy_meV_per_magnetic_atom": -11.6}, {"order": "spins opposed in none of the Mn1–Mn2 pairs at 3.21 Å, none of the Mn2–Mn2 pairs at 3.42 Å, all of the Mn3–Mn3 pairs at 3.44 Å and all of the Mn2–Mn3 pairs at 3.61 Å", "energy_meV_per_magnetic_atom": -11.4}, {"order": "spins opposed in 1/4 of the Mn1–Mn2 pairs at 3.21 Å, half of the Mn2–Mn2 pairs at 3.42 Å, none of the Mn3–Mn3 pairs at 3.44 Å and 3/4 of the Mn2–Mn3 pairs at 3.61 Å", "energy_meV_per_magnetic_atom": -11.3}, {"order": "spins opposed in all of the Mn1–Mn2 pairs at 3.21 Å, none of the Mn2–Mn2 pairs at 3.42 Å, none of the Mn3–Mn3 pairs at 3.44 Å and all of the Mn2–Mn3 pairs at 3.61 Å", "energy_meV_per_magnetic_atom": -8.7}, {"order": "parallel spins", "energy_meV_per_magnetic_atom": 0}]}, "structure": {"cell": {"a": 7.584, "b": 8.572, "c": 10.863, "beta": 101.24}, "sites": [["Mn", "2e", 0.0541, 0.25, 0.1098], ["Mn", "4f", 0.0558, 0.0496, 0.36], ["Mn", "4f", 0.3092, 0.0511, 0.8943], ["H", "2e", 0.3134, 0.25, 0.3389], ["H", "2e", 0.3785, 0.25, 0.0797], ["H", "4f", 0.0306, 0.5624, 0.1321], ["H", "4f", 0.4107, 0.5153, 0.3354], ["H", "4f", 0.374, 0.6209, 0.4472], ["S", "2e", 0.2362, 0.25, 0.6129], ["S", "2e", 0.648, 0.25, 0.3107], ["S", "2e", 0.669, 0.25, 0.8851], ["O", "2e", 0.1857, 0.25, 0.3049], ["O", "2e", 0.2519, 0.25, 0.7559], ["O", "2e", 0.2702, 0.25, 0.0156], ["O", "2e", 0.5706, 0.25, 0.4258], ["O", "2e", 0.8477, 0.25, 0.3424], ["O", "2e", 0.8734, 0.25, 0.9306], ["O", "4f", 0.0375, 0.5232, 0.841], ["O", "4f", 0.1156, 0.108, 0.5672], ["O", "4f", 0.3178, 0.5571, 0.3757], ["O", "4f", 0.3983, 0.6079, 0.0495], ["O", "4f", 0.4155, 0.6078, 0.7622]], "relaxed_in": "r²SCAN+U (U = 1.7 eV on Mn)", "starting_structure": "a measured one from the Crystallography Open Database"}, "ground_state": {"method": "r²SCAN+U", "program": "dft", "energy_above_hull_meV_per_atom": 31}, "notes_on_the_results": {"notes": ["By their coarse meshes of k-points, the list's energies can be several meV off.", "The magnetic order is undecided, since the lowest states are too close to rank with confidence. One of them has opposed spins and no net moment, and the values are for another. Spins are parallel out to 3.44 Å, and opposed in all of the Mn2–Mn3 pairs at 3.61 Å and in all of the Mn1–Mn3 pairs at 3.73 Å.", "This is the lowest state found from 73 collinear starts. The list's distances and energies, per Mn, are from rougher runs with fewer k-points, on the structure relaxed from parallel spins. With the full k-points, and relaxed only where that promised a gain, this state lies 11.6 meV per Mn below parallel spins. Relaxing this order promised next to no gain, so its structure is the one to which the parallel start relaxed. The list leaves out further states, from −11.2 up."]}}